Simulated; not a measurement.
{"formula": "Na2HAt", "space_group": "P4/nmm", "property": "effective masses", "method": {"name": "r²SCAN without spin–orbit coupling or phonons, as the bare bands' conductivity masses, averaged over each edge's carriers at 300 K", "program": "The DFT code and BoltzTraP2 26.3.1", "known_error": "Without spin–orbit coupling, masses in compounds of Tl, Pb, Bi, Po or At can be far off, and in our tests on two lead chalcogenides were about four times the measured ones or more."}, "notes": ["A carrier's mass is the harmonic mean over directions.", "The distance to the next band is the least at one k-point, among the states within 0.1 eV of the edge.", "Spin–orbit coupling on its heavy atoms can change the masses markedly.", "The remaining notes are on the crystal's structure and ground state.", "Nearly all the compounds of At from which the hull is built are copies of like elements' compounds, so a missing competing phase is likelier than usual.", "Spin–orbit coupling, left out unless a result names it, is strong in At. In our r²SCAN tests it raised four astatides' formation energies by 0.2 eV per At atom, lowered KAtF₄'s by as much, and narrowed the astatides' gaps by up to 0.9 eV.", "The gap in r²SCAN is typically 20 to 30% too narrow, by our tests.", "With spin–orbit coupling a gap in r²SCAN is usually too narrow, so it needn't be nearer the real one than the gap without."], "structure": {"origin_choice": 2, "cell": {"a": 4.625, "c": 9.348}, "sites": [["Na", "2a", 0.75, 0.25, 0], ["Na", "2c", 0.25, 0.25, 0.3191], ["H", "2c", 0.25, 0.25, 0.0738], ["At", "2c", 0.25, 0.25, 0.6786]], "relaxed_in": "r²SCAN", "starting_structure": "a guess, made by putting other elements into another crystal's structure, with its cell estimated from like compounds, by learned potentials and a fit to DFT's volumes"}, "values": {"electron_mass_mₑ": 0.49, "electron_masses_by_direction_mₑ": {"in the ab plane": 0.62, "along c": 0.35}, "electron_density_of_states_mass_mₑ": 0.5, "effective_density_of_conduction_states_at_300_K_per_cm3": 8.9e+18, "conduction_bottom_at": "Z", "distance_to_the_next_conduction_band_eV": 0.81, "hole_mass_mₑ": 1.3, "hole_masses_by_direction_mₑ": {"in the ab plane": 2.2, "along c": 0.73}, "hole_density_of_states_mass_mₑ": 1.6, "effective_density_of_valence_states_at_300_K_per_cm3": 5.1e+19, "valence_top_at": "Z", "distance_to_the_next_valence_band_eV": 0.01}, "ground_state": {"method": "r²SCAN", "program": "dft", "energy_above_hull_meV_per_atom": 20, "magnetic_order": "none"}, "run_times": {"this_property": ["r²SCAN single point with band energies, 2 runs (8 atoms, 75 k-points): 14 s (bands at 40 k-points) and 16 s (bands at 52 k-points) on 4 vCPUs (Intel Xeon).", "r²SCAN single point with band energies, 4 runs (8 atoms, 75 k-points): from 6 s (bands at 320 k-points) to 14 s (bands at 252 k-points) on 16 vCPUs, summing to 41 s.", "BoltzTraP2, band interpolation and Boltzmann transport (8 atoms, 3 bands, 498 irreducible k-points): 13 s on 4 vCPUs (Intel Xeon).", "Together these used 14 vCPU-minutes."]}}